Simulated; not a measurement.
{"formula": "Ho3ReO7", "space_group": "C222_1", "property": "effective masses", "method": {"name": "r²SCAN without spin–orbit coupling or phonons, as the bare bands' conductivity masses, averaged over each edge's carriers at 300 K", "program": "Our DFT code and BoltzTraP2 26.3.1", "known_error": "We have no test on magnets or on bands as narrow as its electrons' and holes', whose masses depend strongly on the functional, and whose real carriers often hop as small polarons."}, "notes": ["A carrier's mass is the harmonic mean over directions.", "The distance to the next band is the least at one k-point, among the states within 0.1 eV of the edge.", "Spin–orbit coupling on its heavy atoms can change the masses markedly.", "Real 4f levels, which are left out, can lie within the gap, and then take the place of a band edge.", "The moments are held in their order, which a real crystal may have lost at 300 K. Another order, even of nearly the same energy, can halve or double a heavy mass.", "Values are capped at 50 mₑ. A heavier mass is only rough, and the interpolation's noise can make it far too light.", "Coordinates of k are in the reciprocal axes of the conventional cell.", "The remaining notes are on the crystal's structure and ground state.", "Ho is calculated as trivalent, with its 4f electrons held in the core, so their moment and levels are left out. Its PAW file is pslibrary's, regenerated with an added f projector that was set by agreement with VASP.", "r²SCAN can choose the wrong magnetic order, or give one to a crystal that really has none."], "caution": "Some of these results are doubtful; see the notes after them.", "values": {"electron_mass_mₑ": 3.7, "electron_masses_by_direction_mₑ": {"along a": 1.4, "along b": 14, "along c": "over 50"}, "electron_density_of_states_mass_mₑ": 5.2, "effective_density_of_conduction_states_at_300_K_per_cm3": 3e+20, "conduction_bottom_at": "Γ", "distance_to_the_next_conduction_band_of_its_spin_eV": 0.63, "hole_mass_mₑ": 3.1, "hole_masses_by_direction_mₑ": {"along c": 1.6, "along b": 4.6, "along a": 7.6}, "hole_density_of_states_mass_mₑ": 3.3, "effective_density_of_valence_states_at_300_K_per_cm3": 1.5e+20, "valence_top_at": "zone-boundary point k = (0, 0, 0.5)", "distance_to_the_next_valence_band_of_its_spin_eV": 0.2}, "structure": {"cell": {"a": 7.448, "b": 10.408, "c": 7.343}, "sites": [["Ho", "4a", 0.04, 0, 0], ["Ho", "8c", 0.2315, 0.2679, 0.7575], ["Re", "4a", 0.5023, 0, 0], ["O", "4b", 0, 0.1303, 0.25], ["O", "4b", 0, 0.5754, 0.25], ["O", "4b", 0, 0.8634, 0.25], ["O", "8c", 0.1749, 0.3698, 0.0392], ["O", "8c", 0.2041, 0.3777, 0.4761]], "relaxed_in": "r²SCAN", "starting_structure": "a calculated one from the Materials Project"}, "ground_state": {"method": "r²SCAN", "program": "our DFT code", "energy_above_hull_meV_per_atom": 27, "magnetic_order_without_4f_moments": "antiferromagnetic"}, "notes_on_the_results": {"notes": ["Electrons, whose edge lies at Γ: 1.38 mₑ along a, 13.6 along b and 50 along c, with a harmonic mean of 3.68. Their density-of-states mass, with all bands and valleys, is 5.22 mₑ. At the edge's own wavevector, the next band of its spin lies 0.69 eV higher. Among the states within 0.1 eV of the edge, that vertical distance falls to about 0.63 eV.", "The gap of these bands, 0.58 eV, is well under HSE06's, 1.85, but HSE06 can overstate the gaps of such compounds, so either may be the nearer.", "The real crystal may be a metal, without these band edges.", "The remaining notes are on the crystal's structure and ground state.", "Without a U, the gap in r²SCAN of a compound with moments on an open d shell can be several times too narrow.", "The ground state leaves out spin–orbit coupling, which is strong on Re, and can change or remove the moments, and with them the order and any gap."]}, "run_times": {"this_property": ["Our DFT code, r²SCAN single point with band energies, 5 runs (22 atoms, 128 k-points, spin-polarised): from 49 s (bands at 59 k-points) to 1.8 min (bands at 320 k-points) on 16 vCPUs (AMD EPYC), summing to 7.7 min.", "BoltzTraP2, band interpolation and Boltzmann transport (22 atoms, 6 bands, 571 irreducible k-points): 6 s on 4 vCPUs (Intel Xeon).", "Together these used 2.1 vCPU-hours."]}}